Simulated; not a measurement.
{"formula": "Ti8FeZn3", "space_group": "P4/mmm", "property": "plasma frequency and Fermi velocity", "method": {"name": "r²SCAN", "program": "The DFT code and BoltzTraP2 26.3.1", "known_error": "In our tests on 28 metals, its plasma frequencies missed the measured ones by 13% in the median and were mostly too high, most of all in the magnets Fe and FeSn, at 1.7 and 2.6 times the measured."}, "notes": ["BoltzTraP2 interpolated the bands from 288 irreducible k-points. The sums over the Fermi surface are at 300 K, without spin–orbit coupling. The plasma frequency is Drude's, unscreened. All electrons are taken to have one mean free path λ, which isn't calculated. Correlations that make electrons heavier are left out.", "The remaining notes are on the crystal's structure and ground state.", "r²SCAN puts the magnetic metals Cr, Fe and Co too low in energy beside many of their compounds, so one that has been made can seem unstable, most of all where that element is among its competing phases."], "structure": {"cell": {"a": 2.984, "c": 20.972}, "sites": [["Ti", "2g", 0, 0, 0.1585], ["Ti", "2g", 0, 0, 0.3272], ["Ti", "2h", 0.5, 0.5, 0.0696], ["Ti", "2h", 0.5, 0.5, 0.4161], ["Fe", "1a", 0, 0, 0], ["Zn", "1b", 0, 0, 0.5], ["Zn", "2h", 0.5, 0.5, 0.2428]], "relaxed_in": "r²SCAN", "starting_structure": "a guess, made by putting other elements into another crystal's structure, and relaxing or resizing it with learned potentials"}, "values": {"plasma_frequency_eV": 3.3, "rms_fermi_velocity_1e5_m_per_s": 2.92, "resistivity_times_mean_free_path_1e-16_ohm_m2": 14.1, "lowest_plasma_frequency_eV": 1.86, "highest_plasma_frequency_eV": 3.82, "resistivity_times_mean_free_path_along_best_axis_1e-16_ohm_m2": 10.5, "resistivity_times_mean_free_path_along_worst_axis_1e-16_ohm_m2": 46.3}, "ground_state": {"method": "r²SCAN", "program": "dft", "energy_above_hull_meV_per_atom": 11, "magnetic_order": "none"}, "notes_on_the_results": {"notes": ["The plasma frequency is 3.82 eV in the ab plane and 1.86 along c, with a root mean square of 3.30. On their own k-mesh, these sums have 0.76 states per eV and atom at the Fermi level.", "The resistivity times λ is 10.5 × 10⁻¹⁶ Ω m² in the ab plane and 46.3 along c, with a harmonic mean of 14.1."]}, "run_times": {"this_property": ["r²SCAN single point with band energies (12 atoms, 242 k-points, bands at 63 k-points): 24 s on 4 vCPUs (AMD EPYC).", "r²SCAN single point with band energies, 4 runs (12 atoms, 242 k-points): from 10 s (bands at 135 k-points) to 19 s (bands at 320 k-points) on 16 vCPUs (AMD EPYC), summing to 61 s.", "BoltzTraP2, band interpolation and Boltzmann transport, 3 runs (12 atoms, 8 bands): from 4 s (63 irreducible k-points) to 5 s (288 irreducible k-points) on 4 vCPUs (AMD EPYC), summing to 13 s.", "Together these used 19 vCPU-minutes."]}}